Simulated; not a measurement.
{"formula": "ZrO2", "space_group": "Pbca", "property": "band gap under pressure", "method": {"name": "r²SCAN, from cells of slightly less and more volume with the shape and atoms relaxed, at 0 K", "program": "dft", "known_error": "In our tests of r²SCAN on nine mostly stiff crystals without moments, the gap's dE/d ln V was on average 1.0 eV from the measured one and its dE/dP 7 meV per GPa, though a soft crystal's error per GPa can be many times that."}, "notes": ["The remaining notes are on the crystal's structure and ground state.", "A crystal with this formula and space group has been made, but this one began from another, predicted structure, and needn't have the same arrangement of atoms.", "The gap in r²SCAN is typically 20 to 30% too narrow, by our tests."], "caution": "Some of these results are doubtful; see the notes after them.", "values": {"gap_slope_with_pressure_meV_per_GPa": null, "gap_slope_with_log_volume_eV": null, "least_direct_gap_slope_with_log_volume_eV": null, "hydrostatic_bulk_modulus_GPa": 200}, "measured": ["Measured: bulk modulus 220 GPa (high-pressure orthorhombic-I, powder, isothermal, zero-pressure value from 10-25 GPa data, derivative assumed 5, static compression)."], "structure": {"cell": {"a": 5.206, "b": 5.327, "c": 10.224}, "sites": [["Zr", "8c", 0.0413, 0.1583, 0.1381], ["O", "8c", 0.1721, 0.6636, 0.5322], ["O", "8c", 0.2481, 0.5877, 0.7751]], "relaxed_in": "r²SCAN", "starting_structure": "a calculated one from the Alexandria database"}, "ground_state": {"method": "r²SCAN", "program": "dft", "energy_above_hull_meV_per_atom": 9, "band_gap_eV": 4.11, "magnetic_order": "none"}, "notes_on_the_results": {"notes": ["With 2% less and more volume (steps of 0.02 in ln V), and the shape and atoms relaxed, the pressure changes by +3.77 and −4.22 GPa, which is a bulk modulus of 200 GPa. Each 1% of volume changes a by 0.12%, b by 0.51% and c by 0.37%.", "The r²SCAN gap changes by +70 meV when squeezed and by −20 meV when stretched. Those make no single slope. The squeezed side alone gives a dE/d ln V of −3.52 eV and the stretched side −1.02, and neither counts as a result.", "The least direct gap changes by +70 meV when squeezed and by −20 meV when stretched. Those make no single slope. The squeezed side alone gives a dE/d ln V of −3.52 eV and the stretched side −1.02, and neither counts as a result.", "The remaining notes are on the crystal's structure and ground state.", "The crystal lies 9 meV per atom above another structure of this formula, a measured one (COD 2300296) in space group P2_1/c."]}, "run_times": {"this_property": ["r²SCAN relaxation in a fixed cell, 8 runs (24 atoms, 144 k-points): from 11 s (1 step) to 26 s (5 steps) on 16 vCPUs (AMD EPYC), summing to 2.6 min.", "r²SCAN single point with band energies, 3 runs (24 atoms, 36 k-points, bands at 22 k-points): 11 to 14 s each on 4 vCPUs (AMD EPYC), summing to 37 s.", "Together these used 44 vCPU-minutes."]}}